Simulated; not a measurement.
{"formula": "CaZn(CO3)2", "space_group": "R-3", "property": "point defect", "of": {"defect": "Al on Zn's site"}, "method": {"name": "r²SCAN supercell at one k-point, searched from several starting structures in PBEsol, relaxed in VASP, given its energies by single points in our DFT code, corrected for its size, and set against HSE06's band edges", "program": "VASP 6.6.1 for the supercells' structures, with our DFT code for their energies, our DFT code for the band edges and the permittivity, and pydefect 0.10.1 for the correction", "known_error": "Twenty donors' levels were 0.15 eV from measured ones on average, but the seven deeper than 0.1 eV were 0.4 off and the worst 1.4; formation energies were 0.5 eV off for Schottky and Frenkel pairs, nearly all in halides, and a like calculation of neutral oxygen vacancies was 0.8 eV off. All those tests but the oxygen vacancies' had VASP's energies for the supercells, and not our DFT code's. The cells weren't relaxed again in our DFT code, which would usually change the energies only slightly. A capture's relaxation and emission peak are more sensitive to that."}, "notes": ["Charges from +1 to −1 were calculated, in a supercell of 80 atoms whose images lie 9.6 Å apart. There, at one mean-value k-point, away from Γ, VASP relaxed ten defect structures with PBEsol, and then, with r²SCAN, the best at each charge that the defect held. A relaxation stops, often at its first step in the second functional, once it is predicted to gain under 4 meV more in the first or 8 meV in the second, and that gain is counted. One that runs out of steps may have up to 50 meV left. The size correction (after Kumagai and Oba) uses a static permittivity of 8.0 to 9.9 by axis.", "The remaining notes are on the crystal's structure and ground state.", "The gap in r²SCAN is typically 20 to 30% too narrow, by our tests."], "caution": "Some of these results are doubtful; see the notes after them.", "values": {"host_band_gap_eV": 6.18, "stable_charges": [1, 0], "further_charges_may_be_stable": true, "transition_levels": [{"charges": "+1/0", "above_valence_band_eV": 4.44, "below_conduction_band_eV": 1.74, "kind": "electron localised at the defect"}], "formation_energy_with_fermi_level_at_valence_band_top_eV": {"+1": -2.68, "0": 1.76, "-1": 7.99}, "formation_energy_with_fermi_level_in_mid_gap_eV": 0.41, "growth_for_these_energies": {"favours_the_defect": "most", "chemical_potentials_from_elements_at_0_K_eV": {"Al": -5.2, "Zn": -1.73}, "in_equilibrium_with": ["elemental C", "solid ZnCO₃ from the Materials Project", "solid Al₂O₃ from the Materials Project", "solid CO₂ from the Materials Project"]}, "unpaired_electrons": {"+1": 0, "0": 1}, "capture_of_a_carrier": {"charge_before": 0, "captures": "hole", "zero_phonon_line_eV": 4.44, "relaxation_energy_eV": 2.38, "mean_phonon_energy_meV": 93, "huang_rhys_factor": 25.5, "classical_barrier_to_nonradiative_capture_eV": 0.44, "emission_peak_if_radiative_eV": 2.05, "emission_width_at_300_K_eV": 1.14}}, "structure": {"cell": {"a": 4.812, "c": 16.017}, "sites": [["Ca", "3a", 0, 0, 0], ["Zn", "3b", 0, 0, 0.5], ["C", "6c", 0, 0, 0.2423], ["O", "18f", 0.0275, 0.2799, 0.2436]], "relaxed_in": "r²SCAN", "starting_structure": "a calculated one from the Materials Project"}, "ground_state": {"method": "r²SCAN", "program": "our DFT code", "energy_above_hull_meV_per_atom": 1, "magnetic_order": "none"}, "notes_on_the_results": {"notes": ["Aligned by the mean electrostatic potential, HSE06's valence-band top lies 0.94 eV below r²SCAN's, and its conduction-band bottom 0.48 eV above r²SCAN's, whose gap is 4.75 eV with the supercell's settings. Unless it is said below, a deep level stays put while those edges move, so its depth changes by that edge's shift.", "The formation energies and levels are from single points in our DFT code with r²SCAN, at the same k-point, on the structures that VASP relaxed: the perfect cell's and the defect's at charges of +1, 0 and −1, and also as the trapped electron distorts it. The elements' energies are our DFT code's too, as the chemical potentials are. The structures, the spins, the orbitals that decide which states count and the relaxation that follows a capture are VASP's. So are r²SCAN's own gap and band edges above, and the energy by which the perfect crystal traps a carrier, which therefore compares only roughly with the energies here.", "At the level (+1/0) the electron is localised on a single C (one with 3 O neighbours). Its energy is taken from the orbital that it fills, in the distorted cell with that orbital empty, since r²SCAN would spread it out, and moves with the conduction-band bottom from r²SCAN to HSE06. It isn't known whether the defect can turn negative, since no starting structure put a second electron into the first one's distortion.", "At a charge of +1, it has 6 O at 1.92 Å, where Zn had 6 O at 2.10 Å. At a charge of 0 the defect has the localised electron. 44% of its orbital is on one C, with 45% in all on three O nearby. The C's 3 bonds to O, of 1.28 to 1.31 Å, lengthen by 0.08 Å. The C moves 0.35 Å out of the plane of those three.", "At a charge of −1 it or the atoms near it can rearrange, but the best such structure that was found misses being stable by 0.05 eV where it comes nearest: it has 6 O at 1.84 to 1.96 Å, where Zn had 6 O at 2.10 Å, and 2 O atoms have moved 1.0 Å off their sites.", "At a charge of 0 the defect can capture a hole from the valence-band top, which frees 4.44 eV. The atoms then move, by 3.5 amu^½ Å in mass-weighted distance, and give 2.38 eV to phonons, so the emission peaks at 2.05 eV. Of that relaxation, 0.42 eV is the correction for the cell's size, mostly for the ions' polarisation beyond it. The motion and its forces are only those within the cell. By the forces that set off that motion, the phonons' mean energy is 93 meV, and so the Huang–Rhys factor is 26. That makes the band 1.11 eV wide at half its height in the cold, and 1.14 eV at 300 K. The two states' parabolas cross 0.44 eV up, which is the classical barrier to capture without light. Any error in HSE06's gap passes into these energies. Stiff modes rule the phonons' mean energy, so the Huang–Rhys factor is a lower bound. The hole is taken from its band's edge, though by this method it first traps itself in this crystal, by 0.79 eV, which would lower the zero-phonon line by as much. In our tests in GaN, this method's emission peaks were 0.15 to 0.9 eV too low.", "At a charge of −1 the extra electrons spread widely from each of the search's usual starting structures that settled in PBEsol, whose conduction band lies too low. So three distorted starting structures were relaxed again at a k-point where that band lies 0.34 eV higher. The lowest structure that kept those electrons localised was relaxed in r²SCAN at the usual k-point, and kept them there too.", "By this method an electron also traps itself in the perfect crystal, by 0.84 eV, so no more than the rest of its depth binds it to the defect.", "O₂ is taken as no richer than at 1000 K and 1 bar, and all else is at 0 K. With the Fermi level less than 2.68 eV above the valence-band top its energy is below zero, so it would form until it had pushed the Fermi level back.", "Only the nearest neighbours are listed, so longer bonds may be left out. HSE06 often makes so wide a gap too narrow, by a few tenths of an eV or, in the widest, by over 2 eV, so levels may lie further from one edge or both than is given, and one just inside the true gap may be missed. The edges' error also passes into the formation energies of charged states, and of those with a shallow or localised carrier."]}, "run_times": {"this_property": ["Our DFT code, r²SCAN single point (10 atoms, 98 k-points): 5 s on 4 vCPUs (AMD EPYC).", "Our DFT code, HSE06 single point with band energies (10 atoms, 4×4×4 k-mesh, bands at 2 k-points): 18 s on 16 vCPUs (AMD EPYC).", "Our DFT code, r²SCAN single point with band energies (10 atoms, 196 k-points, bands at 4 k-points): 7 s on 4 vCPUs (AMD EPYC).", "Our DFT code, r²SCAN DFPT Γ-point phonons, permittivity and Born charges with their ground state (10 atoms, 98 k-points, further k-points of its own for the field's response): 14 s on 16 vCPUs (AMD EPYC).", "pydefect, finite-size charge corrections, 15 runs: 1 to 4 s each on 4 vCPUs (AMD EPYC), summing to 33 s.", "Our DFT code, r²SCAN single point, 5 runs (80 atoms, 1 k-point): from 18 s to 32 s (spin-polarised) on 4 vCPUs (Intel Xeon), summing to 2.0 min.", "Our DFT code, r²SCAN single point with band energies (10 atoms, 196 k-points, bands at 18 k-points): 11 s on 4 vCPUs (Intel Xeon).", "Its runs, timed or not, include those on the perfect crystal, and any on an element, but not those behind its hull of competing phases."]}}